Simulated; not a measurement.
{"formula": "Bi2Sn5S8", "space_group": "P-3m1", "property": "Mössbauer parameters", "of": {"nucleus": "119Sn"}, "method": {"name": "r²SCAN+rVV10", "program": "dft", "known_error": "In our tests its isomer shifts missed 27 measured ones by 0.12 mm/s on average, and its splittings were typically a quarter off, and too large for tin(II)."}, "notes": ["The parameters are for atoms at rest. Velocities are for the γ ray of 23.87 keV. The splitting has the sign of eQVzz, for the excited level's tabulated quadrupole moment Q of −132 mb (Stone, IAEA, INDC(NDS)-0833, 2021). A site's number counts its element's sites in the structure's order.", "The isomer shift is against CaSnO₃ or SnO₂, from the density at the nucleus by a straight line that is fitted to the measured shifts of 27 sites. How well it ranks similar crystals hasn't been tested.", "Spin–orbit coupling is left out, which can move the gradients at and beside Bi and Sn. In our tests it moved some heavy elements' by next to nothing, and Bi's in Bi₂Se₃ by over half."], "caution": "The crystal's structure or ground state is in some doubt; see the notes after the results.", "structure": {"cell": {"a": 4.063, "c": 26.067}, "sites": [["Bi", "2c", 0, 0, 0.3942], ["Sn", "1a", 0, 0, 0], ["Sn", "2d", "1/3", "2/3", 0.1293], ["Sn", "2d", "1/3", "2/3", 0.741], ["S", "2c", 0, 0, 0.1935], ["S", "2d", "1/3", "2/3", 0.3223], ["S", "2d", "1/3", "2/3", 0.5524], ["S", "2d", "1/3", "2/3", 0.9355]], "relaxed_in": "r²SCAN+rVV10", "starting_structure": "a calculated one, made by putting other elements into a structure from the Materials Project or the Crystallography Open Database and relaxing it with the learned potential PET-OMat"}, "values": {"sites": {"Sn1": {"isomer_shift_mm_per_s": 3.8, "quadrupole_splitting_mm_per_s": 0.0, "Vzz_1e21_V_per_m2": 0.009, "asymmetry": 0, "Vzz_axis": "along c"}, "Sn2": {"isomer_shift_mm_per_s": 3.81, "quadrupole_splitting_mm_per_s": 0.01, "Vzz_1e21_V_per_m2": -0.067, "asymmetry": 0, "Vzz_axis": "along c"}, "Sn3": {"isomer_shift_mm_per_s": 3.82, "quadrupole_splitting_mm_per_s": 0.02, "Vzz_1e21_V_per_m2": -0.3, "asymmetry": 0, "Vzz_axis": "along c"}}, "mean_isomer_shift_mm_per_s": 3.81}, "ground_state": {"method": "r²SCAN+rVV10", "program": "dft", "energy_above_hull_meV_per_atom": 72, "magnetic_order": "none"}, "notes_on_the_results": {"notes": ["By Löwdin's projections, Sn1's valence shell holds 1.88 s and 1.67 p electrons, of which the p orbital along the axis of Vzz holds 0.56 electrons, and the two across it 0.55 each on average; Sn2's valence shell holds 1.88 s and 1.66 p electrons, of which the p orbital along the axis of Vzz holds 0.56 electrons, and the two across it 0.55 each on average; Sn3's valence shell holds 1.88 s and 1.65 p electrons, of which the p orbital along the axis of Vzz holds 0.56 electrons, and the two across it 0.55 each on average. These counts move charge from anions to cations, so they compare only between sites with like neighbours, and to about 0.03 electron. In our tests an imbalance of under 0.2 electron followed the gradient poorly. In a few test crystals an s electron was worth about +3.6 mm/s of shift, and a p electron −0.4.", "The remaining notes are on the crystal's structure and ground state.", "The ground state's bands, in r²SCAN+rVV10, touch or overlap only slightly, and that functional can close a real gap.", "Spin–orbit coupling takes the ground state's density of states at the Fermi level from 0.01 to 0.06 per eV per atom."]}, "run_times": {"this_property": ["r²SCAN+rVV10 single point with electric field gradients, 2 runs (15 atoms): 12 s (288 k-points) and 13 s (576 k-points) on 16 vCPUs (AMD EPYC).", "r²SCAN+rVV10 single point (15 atoms, 288 k-points): 18 s on 16 vCPUs (AMD EPYC).", "Together these used 11 vCPU-minutes."]}}